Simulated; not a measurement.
{"formula": "Ca3Ir4Ge13", "space_group": "Pm-3n", "property": "Mössbauer parameters", "of": {"nucleus": "193Ir"}, "method": {"name": "r²SCAN", "program": "dft", "known_error": "These runs use's own PAW data, which differ from the ground state's."}, "notes": ["Spin–orbit coupling is left out, which can move the gradients at and beside Ir. In our tests it moved some heavy elements' by next to nothing, and Bi's in Bi₂Se₃ by over half."], "values": {"sites": {"Ir": {"isomer_shift_mm_per_s": -0.12, "quadrupole_splitting_mm_per_s": 1.37, "Vzz_1e21_V_per_m2": 8.86, "asymmetry": 0, "Vzz_axis": "along ⟨111⟩"}}}, "structure": {"cell": {"a": 9.043}, "sites": [["Ca", "6c", 0.25, 0, 0.5], ["Ir", "8e", 0.25, 0.25, 0.25], ["Ge", "2a", 0, 0, 0], ["Ge", "24k", 0, 0.1418, 0.2948]], "relaxed_in": "r²SCAN", "starting_structure": "a calculated one from the Materials Project"}, "ground_state": {"method": "r²SCAN", "program": "dft", "energy_above_hull_meV_per_atom": 35, "magnetic_order": "none"}, "notes_on_the_results": {"notes": ["The parameters are for atoms at rest. Velocities are for the γ ray of 73 keV. The splitting has the sign of eQVzz, for the ground level's tabulated quadrupole moment Q of +751 mb (Stone, IAEA, INDC(NDS)-0833, 2021).", "By Löwdin's projections in the DFT code, Ir's d orbitals hold 8.07 electrons, and dxy + dx²−y² − (dxz + dyz)/2 − dz² is +0.20, with z along the axis of Vzz. These counts move charge from anions to cations, so they compare only between sites with like neighbours, and to about 0.03 electron. A positive imbalance makes Vzz more positive, but uneven p orbitals, which aren't counted, often outweigh it.", "The isomer shift is against Ir metal, from the density at the nucleus by a straight line that is fitted to the measured shifts of 7 sites. So few sites make the known error itself unsure, and five of them are complex ions, which we calculated in salts of our own choice."]}, "run_times": {"this_property": ["r²SCAN single point with electric field gradients (40 atoms, 128 k-points): 3.4 min on 4 vCPUs (Intel Xeon).", "r²SCAN single point with electric field gradients on a coarser k-mesh as a check (40 atoms, 5×5×5 k-mesh): 1.7 min on 4 vCPUs (Intel Xeon).", "r²SCAN single point (40 atoms, 128 k-points): 40 s on 16 vCPUs (AMD EPYC).", "Together these used 31 vCPU-minutes."]}}